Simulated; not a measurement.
{"material": "amorphous Al₈₅Sc₉Zr₆ oxide", "family": "amorphous high-κ oxides", "design": {"base": "Al", "second": "Sc", "second_percent": 9, "third": "Zr", "third_percent": 6, "fourth": null, "fourth_percent": 0, "nitrogen": 0}, "nominal_atomic_percent": {"Al": 33.6, "O": 60.47, "Sc": 3.56, "Zr": 2.37}, "method": "The learned potential PET-MAD-S 1.6 cooled 6 melts of about 100 atoms (starting temperature 2900 to 3300 K) at 64 to 72 K/ps, with its pressure corrected to DFT's, to 45% of their starting temperature, and then to 300 K in a few ps. r²SCAN+rVV10 then relaxed each glass's atoms and volume at 0 K. Springs kept the hot anions from pairing. So fast a quench leaves more disorder than a real glass has, and the composition may really crystallise or unmix. VASP then calculated the cells in r²SCAN+rVV10 at one k-point, without spin. A cell counts as relaxed if no force is over 0.15 eV/Å. A learned potential proposes how the ions follow a strain or a field, and directions in which it slides are pinned. That can leave one cell's modulus a fifth too high. The moduli are Voigt's averages, an upper bound. Neighbours are counted within 1.32 times the cation's usual distance to its three nearest anions, and their means are over the cations. The mean bond length averages each kind of bond's median. The formation energy is from the elements' crystals and molecules, whose runs had their own cutoff and k-meshes, with no correction. The electrons' responses are plain r²SCAN's. The spectrum is of independent electrons on a finer mesh, with the empty bands raised by HSE06's shift. Tauc's line is fitted where α is 30,000 to 200,000 per cm, and no gap is given where it ends well below the cells' lowest transitions. The index is at 633 nm, from ε∞ in a finite field, with that spectrum's dispersion.", "check_against_measurements": {"summary": "Against measurements on dense films and bulk glasses of oxides and oxynitrides, this method's mean error, and its root-mean-square error in a change, were: density 1% low and 5% (45 cases); Young's modulus 18% low and 21% (29 cases); index 1% high and 3% (34 cases); dielectric constant κ 3% low and 37% (76 cases); Tauc gap 13% low and 23% (31 cases, and 1 with no value). Over amorphous materials of all sorts, they were 1% high and 2% for 50 bond lengths, and 1% high and 13% for 53 coordination numbers. No formation energy or thermal conductivity was compared.", "properties": {"density": {"bar": "met", "least_change_taken_as_resolved": "12%"}, "Young's modulus": {"bar": "missed, with an error in a change of 21% (23% among films), against a bar of 11% and 64% for predicting no change", "least_change_taken_as_resolved": "26%"}, "refractive index": {"bar": "missed, with an error in a change of 4.1% among films, against a bar of 3.5% and 19% for predicting no change", "least_change_taken_as_resolved": "7%"}, "dielectric constant κ": {"bar": "missed, with an error in a change of 37% (45% among films), against a bar of 15% and 90% for predicting no change", "least_change_taken_as_resolved": "57%"}, "Tauc gap": {"bar": "missed, with an error in a change of 23%, against a bar of 9% and 39% for predicting no change", "least_change_taken_as_resolved": "26%"}, "mean bond length": {"bar": "missed, with an error in a change of 2.7% among films, against a bar of 2% and 22% for predicting no change", "least_change_taken_as_resolved": "4%"}, "mean coordination number": {"bar": "missed, with an error in a change of 13% (15% among films), against a bar of 10% and 69% for predicting no change", "least_change_taken_as_resolved": "17%"}}}, "density_g_per_cm3": {"mean": 3.442, "standard_error": 0.035, "cells": 6}, "youngs_modulus_gpa": {"mean": 158.133, "standard_error": 4.853, "cells": 6}, "refractive_index": {"mean": 1.755, "standard_error": 0.007, "cells": 4}, "static_dielectric_constant": {"mean": 9.925, "standard_error": 0.343, "cells": 4}, "tauc_gap_ev": {"mean": 5.862, "standard_error": 0.056, "cells": 4}, "mean_coordination": {"mean": 4.824, "standard_error": 0.039, "cells": 6}, "mean_bond_length_angstrom": {"mean": 1.869, "standard_error": 0.003, "cells": 6}, "formation_energy_ev_per_atom": {"mean": -3.307, "standard_error": 0.005, "cells": 6}, "reuss_lower_bound_on_youngs_modulus_gpa": 149.7, "neighbours": {"Al": {"O": {"number": 4.584, "median_distance_angstrom": 1.807}}, "O": {"Al": {"number": 2.544, "median_distance_angstrom": 1.807}, "Sc": {"number": 0.357, "median_distance_angstrom": 2.113}, "Zr": {"number": 0.253, "median_distance_angstrom": 2.143}}, "Sc": {"O": {"number": 5.909, "median_distance_angstrom": 2.113}}, "Zr": {"O": {"number": 6.571, "median_distance_angstrom": 2.143}}}, "spectrum": {"note": "Near and below the gap it includes the defect states that so fast a quench leaves.", "photon_energy_ev": [4.9, 5.4, 5.9, 6.4, 6.9, 7.4, 7.9, 8.4, 8.9], "epsilon_2": [0.0, 0.0, 0.019, 0.193, 0.616, 1.295, 1.719, 1.855, 2.075]}, "notes_on_the_results": {"remarks": ["HSE06's highest filled and lowest empty levels at Γ, which may be a defect's, lie 5.62, 5.54, 5.63, 5.58 eV apart in the cells. It puts the six levels on each side of the gap 1.29 eV further apart, on average, than r²SCAN does.", "Tauc's line is fitted to the cells' mean r²SCAN spectrum of independent electrons, raised by that much, where α is 30,000 to 200,000 cm⁻¹. α first reaches 10,000 cm⁻¹ at 6.15 eV and 100,000 cm⁻¹ at 6.90 eV.", "The cells' own indices are 1.749, 1.776, 1.744, 1.749, and those cells' mean density is 3.418 g/cm³."]}, "run_times": ["melt and quench on the learned potential PET-MAD-S 1.6 (with VASP's single points, to correct its pressure), 6 runs (99 to 101 atoms): 5,397 to 7,925 s each on 4 vCPUs (AMD EPYC).", "r²SCAN+rVV10 relaxation in VASP, 6 runs (99 to 101 atoms): 335 to 462 s each on 16 vCPUs (AMD EPYC, Intel Xeon).", "r²SCAN response to a field in VASP, 4 runs (99 to 101 atoms): 741 to 1,532 s each on 16 vCPUs (AMD EPYC).", "r²SCAN+rVV10 force constants in VASP, 4 runs (99 to 101 atoms): 422 to 882 s each on 16 vCPUs (AMD EPYC).", "r²SCAN+rVV10 elastic constants in VASP, 6 runs (99 to 101 atoms): 674 to 1,231 s each on 16 vCPUs (AMD EPYC, Intel Xeon).", "HSE06 levels in VASP, 4 runs (99 to 101 atoms): 142 to 160 s each on 16 vCPUs (AMD EPYC, Intel Xeon).", "r²SCAN optical spectrum in VASP, 4 runs (99 to 101 atoms): 379 to 798 s each on 16 vCPUs (AMD EPYC, Intel Xeon)."]}